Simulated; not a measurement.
{"formula": "CaCuO2", "space_group": "C2/m", "property": "magnetic ordering temperature, exchange couplings and magnons", "method": {"name": "r²SCAN+U (U = 3 eV on Cu) fit to collinear orders' energies, with a classical Monte Carlo", "program": "The DFT code and UppASD 6.0.2", "known_error": "Our tests had too few crystals with such spins to give its error."}, "notes": ["These values belong to the calculated collinear order, which may well not be the real one, and another order would have others.", "The couplings are from the energies of collinear orders, with the relaxed crystal held. 30 runs were made, in cells of up to 16 atoms. The k-meshes have 48 to 120 points.", "The Curie–Weiss temperature is much rougher than an ordering temperature, and can have the wrong sign where couplings compete.", "With the same couplings, quantum spins S would have mean-field and Curie–Weiss temperatures (S + 1)/S times as large as these classical ones.", "With a U the couplings and magnons may still be too strong. Classical spins order too low, which can hide that in the temperature.", "The remaining notes are on the crystal's structure and ground state.", "In our tests on ten oxides and oxychlorides of divalent Cu, the gap in r²SCAN with a U missed measured ones by 0.4 eV on average, and was from 1.0 too narrow to 0.4 too wide.", "r²SCAN+U can choose the wrong magnetic order, or give one to a crystal that really has none."], "caution": "Some of these results are doubtful; see the notes after them.", "structure": {"cell": {"a": 6.308, "b": 2.993, "c": 6.038, "beta": 121.58}, "sites": [["Ca", "2a", 0, 0, 0], ["Cu", "2c", 0, 0, 0.5], ["O", "4i", 0.4425, 0, 0.2562]], "relaxed_in": "r²SCAN+U (U = 3 eV on Cu)", "starting_structure": "a calculated one from the Alexandria database"}, "values": {"neel_temperature_K": null}, "ground_state": {"method": "r²SCAN+U", "program": "dft", "energy_above_hull_meV_per_atom": 47, "magnetic_order": "antiferromagnetic"}, "notes_on_the_results": {"notes": ["The fit is too poor for any of the figures below to be given as a value. Such a misfit comes from couplings of more than two spins, from orbitals that are filled differently in different orders, or from longer couplings than could be fitted.", "They are fitted to E = −Σ J e·e over pairs of unit vectors, so a positive J favours parallel spins. There are 7 couplings, out to 6.0 Å, which take in those of longer bonds. Of the couplings, 3 are too small to tell from none, and taken as none. The fit misses the energies by 0.90 meV per spin, where those energies span 14 meV per spin. The spins are Cu 1.0 μB, by the orders' net moments.", "The chief couplings in meV, each with the first atom's number of such neighbours and how their spins lie: Cu–Cu +5.82 (2 at 2.99 Å, parallel), −0.55 (4 at 3.49 Å, parallel), −0.45 (4 at 5.36 Å, opposed), −1.24 (2 at 5.99 Å, parallel).", "All of one atom's couplings add up to: Cu +8.72 meV. In such a sum each counts as positive where it favours this order. In the model, parallel spins lie 1.8 meV per spin above this order, with the structure held.", "Cooled in UppASD, the model ends in another collinear order, 2.2 meV per spin below this order. That gain is 33.7% of the cooled state's energy. In that state the Cu–Cu pairs at 3.49 Å that are parallel in this order have a mean cosine of −1.00.", "In a classical Monte Carlo (UppASD) the cooled state orders at 26 K, against 51 K in mean field. That state isn't the collinear order that was calculated. The Curie–Weiss temperature is +20 K for these classical spins.", "The remaining notes are on the crystal's structure and ground state.", "Another structure of this formula, one from the Materials Project in space group P4/mmm, lies 34 meV per atom below the crystal."]}, "run_times": {"this_property": ["r²SCAN+U single point, 18 runs (spin-polarised): from 8 s (8 atoms, 100 k-points) to 25 s (16 atoms, 60 k-points) on 4 vCPUs (AMD EPYC), summing to 4.5 min.", "r²SCAN+U single point, 12 runs (16 atoms, spin-polarised): from 8 s (56 k-points) to 12 s (60 k-points) on 16 vCPUs, summing to 2.0 min.", "UppASD, classical Heisenberg Monte Carlo temperature scan with the model's ground state (2 spins and 12 couplings per cell, supercells of some thousands of spins): 34 s on 16 vCPUs (AMD EPYC).", "Together these used 60 vCPU-minutes."]}}